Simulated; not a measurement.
{"formula": "Y3As2", "space_group": "P-3m1", "property": "optical response and colour of a metal", "method": {"name": "r²SCAN+rVV10", "program": "dft", "known_error": "In our tests on 21 metals, its reflectance near 633 nm missed the measured one by 4 percentage points in the median, but by 19 to 28 in copper, TiN and AuAl₂, and in an earlier test by 38 in VN."}, "notes": ["The spectrum is that of independent particles, without local fields or spin–orbit coupling. The free electrons' damping isn't calculated, but taken as 0.1 eV. The transitions between bands are smeared by 0.1 eV, and their lifetimes, which would smooth peaks and dips, are left out.", "A reflectance is a flat surface's at normal incidence, and the colour is that of its mirror reflection in daylight. They and ε are means over polarisations. The film is free-standing and has that mean ε, and the sunlight is AM1.5G. The sphere is far smaller than the wavelength, and a value for a range is a mean over photon energy. The dip is the lowest clear local minimum from 390 to 750 nm, and its place is only rough.", "Local fields would change ε most for light polarised perpendicular to its layers.", "The lowest plasmon is taken as the first energy at which ε₁ rises through zero with an ε₂ under 2, or under 5 if that zero is sharp. The strongest peak of energy loss can lie far higher. Over 8 eV ε₁ often grazes zero, so the plasmon can be many eV wide, and another zero could have counted. Its energy hasn't been tested against measurement."], "caution": "The crystal's structure or ground state is in some doubt; see the notes after the results.", "structure": {"cell": {"a": 4.058, "c": 9.573}, "sites": [["Y", "1a", 0, 0, 0], ["Y", "2d", "1/3", "2/3", 0.3395], ["As", "2d", "1/3", "2/3", 0.8232]], "relaxed_in": "r²SCAN+rVV10", "starting_structure": "a calculated one from the Alexandria database"}, "values": {"unscreened_plasma_energy_of_free_electrons_eV": 2.61, "least_unscreened_plasma_energy_over_polarisations_eV": 1.27, "polarisation_of_plasmon_and_onset": "across c", "lowest_plasmon_eV": 14.7, "interband_onset_eV": null, "reflectance_percent": {"450 nm": 32, "550 nm": 36, "633 nm": 40, "650 nm": 40}, "permittivity_at_633_nm": {"ε1": 1.3, "ε2": 8.1}, "dip_in_reflectance": {"wavelength_nm": 510, "reflectance_percent": 21}, "interband_ε2": {"0.5 eV": 13, "0.75 eV": 18, "1 eV": 21, "1.25 eV": 23, "1.5 eV": 13, "2 eV": 8.1, "3 eV": 7.2, "5 eV": 8.3}, "colour_CIELAB": {"L*": 65, "a*": 11, "b*": 6, "C*": 13}, "sunlight_absorbed_by_an_opaque_piece_percent": 58, "daylight_through_a_10_nm_film_percent": 54, "width_of_hyperbolic_range_eV": 0.17, "absorption_of_a_small_sphere_in_water_um2_per_um3": {"400 to 700 nm": 18, "700 to 1350 nm": 8.8}, "mean_interband_ε2_from_800_to_2500_nm": 19}, "ground_state": {"method": "r²SCAN+rVV10", "program": "dft", "energy_above_hull_meV_per_atom": 72, "magnetic_order": "none"}, "notes_on_the_results": {"notes": ["The free electrons' plasma energy is 2.61 eV (3.1 across c and 1.3 along c). The plasmon is given for light polarised across c, where the crystal conducts best. That polarisation's ε₁ first rises through zero at 0.67 eV, but with an ε₂ of 19 that is too damped to count as a plasmon. The lowest zero that is sharp, or has little loss, is the plasmon at 14.70 eV. By axis, the lowest plasmons are: none under 8 eV (a zero at 0.67 eV is too damped) across c and 2.35 eV (a zero at 0.17 eV is too damped) along c.", "Up to 8 eV, the mean ε₂ of the transitions between bands has local peaks of 25 at 1.1 eV and 9.0 at 3.8 eV. For light polarised across c, the ε₂ of the transitions between bands is already over 1 at 0.3 eV, the lowest energy that is looked at, so no onset is given. A clear window, in which it stays under 1 just above the plasmon, is looked for only where the plasmon lies under 5 eV.", "At 633 nm, by axis, ε is 5.1 + 7.5i across c and −6.2 + 9.4i along c. Depending on the polarisation, it reflects 31% across c and 59% along c, a contrast of 28 points.", "Between 0.5 and 5 eV, a small sphere of it in water absorbs with its most prominent peak at 2.25 eV, where its cross-section for each volume is 35 μm² per μm³ and ε is −2.6 + 3.0i for the polarisation that absorbs most. By 5 eV that cross-section has risen further, to 45. The sphere's plasmon needs ε₁ near −3.5 and a small ε₂.", "From 0.3 eV, the lowest energy that is looked at, to 0.47 eV the crystal is hyperbolic: ε₁ is negative for one polarisation and positive for another, and in both larger in size than ε₂. The loss matters least at 0.33 eV, where ε is −56 + 31i across c and 28 + 16i along c. Its upper end is set by the negative ε₁, and just beyond it ε is −16 + 17i across c.", "The remaining notes are on the crystal's structure and ground state.", "Another structure of this formula, one built by analogy in space group Pnma, lies 20 meV per atom below the crystal."]}, "run_times": {"this_property": ["r²SCAN+rVV10 single point with independent-particle optics (5 atoms, 540 k-points, 85 bands, k·p interpolation between the k-points): 22 s on 4 vCPUs (AMD EPYC)."]}}